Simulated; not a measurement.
{"formula": "RuPtGaAl", "space_group": "F-43m", "property": "optical response and colour of a metal", "method": {"name": "r²SCAN", "program": "dft", "known_error": "In our tests on 21 metals, its reflectance near 633 nm missed the measured one by 4 percentage points in the median, but by 19 to 28 in copper, TiN and AuAl₂, and in an earlier test by 38 in VN."}, "notes": ["The spectrum is that of independent particles, without local fields or spin–orbit coupling. The free electrons' damping isn't calculated, but taken as 0.1 eV. The transitions between bands are smeared by 0.1 eV, and their lifetimes, which would smooth peaks and dips, are left out.", "A reflectance is a flat surface's at normal incidence, and the colour is that of its mirror reflection in daylight. They and ε are means over polarisations. The film is free-standing and has that mean ε, and the sunlight is AM1.5G. The sphere is far smaller than the wavelength, and a value for a range is a mean over photon energy. The dip is the lowest clear local minimum from 390 to 750 nm, and its place is only rough.", "The lowest plasmon is taken as the first energy at which ε₁ rises through zero with an ε₂ under 2, or under 5 if that zero is sharp. The strongest peak of energy loss can lie far higher. Over 8 eV ε₁ often grazes zero, so the plasmon can be many eV wide, and another zero could have counted. Its energy hasn't been tested against measurement."], "structure": {"cell": {"a": 6.036}, "sites": [["Ru", "4a", 0, 0, 0], ["Pt", "4b", 0.5, 0.5, 0.5], ["Ga", "4c", 0.25, 0.25, 0.25], ["Al", "4d", 0.75, 0.75, 0.75]], "relaxed_in": "r²SCAN", "starting_structure": "a calculated one from the Alexandria database"}, "values": {"unscreened_plasma_energy_of_free_electrons_eV": 4.57, "lowest_plasmon_eV": 19.98, "interband_onset_eV": null, "reflectance_percent": {"450 nm": 46, "550 nm": 43, "633 nm": 47, "650 nm": 47}, "permittivity_at_633_nm": {"ε1": 3.0, "ε2": 16}, "dip_in_reflectance": {"wavelength_nm": 530, "reflectance_percent": 43}, "interband_ε2": {"0.5 eV": 19, "0.75 eV": 26, "1 eV": 24, "1.25 eV": 22, "1.5 eV": 18, "2 eV": 15, "3 eV": 9.3, "5 eV": 7.9}, "colour_CIELAB": {"L*": 72, "a*": 2, "b*": 0, "C*": 2}, "sunlight_absorbed_by_an_opaque_piece_percent": 49, "daylight_through_a_10_nm_film_percent": 31, "absorption_of_a_small_sphere_in_water_um2_per_um3": {"400 to 700 nm": 17, "700 to 1350 nm": 6.8}, "mean_interband_ε2_from_800_to_2500_nm": 23}, "ground_state": {"method": "r²SCAN", "program": "dft", "energy_above_hull_meV_per_atom": 66, "magnetic_order": "none"}, "notes_on_the_results": {"notes": ["The mean ε₁ first rises through zero at 1.20 eV, but with an ε₂ of 24 that is too damped to count as a plasmon. The lowest zero that is sharp, or has little loss, is the plasmon at 19.98 eV.", "Up to 8 eV, the mean ε₂ of the transitions between bands has local peaks of 26 at 0.8 eV, 14 at 4.0 eV and 14 at 7.1 eV. It is already over 1 at 0.3 eV, the lowest energy that is looked at, so no onset is given. A clear window, in which it stays under 1 just above the plasmon, is looked for only where the plasmon lies under 5 eV.", "Between 0.5 and 5 eV, a small sphere of it in water absorbs with its most prominent peak at 3.03 eV, where its cross-section for each volume is 26 μm² per μm³ and ε is 2.1 + 9.1i. By 5 eV that cross-section has risen further, to 48. The sphere's plasmon needs ε₁ near −3.5 and a small ε₂."]}, "run_times": {"this_property": ["r²SCAN single point with independent-particle optics (4 atoms, 10×10×10 k-mesh, 54 bands, k·p interpolation between the k-points): 38 s on 4 vCPUs (Intel Xeon)."]}}